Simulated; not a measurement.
{"film": "amorphous InGaZnO₄ (cooled at 3 K/ps)", "defect": "one added H", "method": "Plane-wave PAW DFT in VASP 6.6.1, with the potentials In_d, Ga_d_GW, Zn, O and H, at 450 eV, in a periodic amorphous cell of about 72 metal atoms, made self-consistent at the one k-point (¼, ¼, ¼). Each run begins with a rough one in PBEsol, which in a charged cell gives a BRMIX warning, as it starts from neutral atoms. Every run is a single point at a structure that r²SCAN relaxed in our DFT code, in a cell that a learned potential had quenched. A defect's structure is a minimum from a search about one site. It needn't be the lowest there, nor its charge the stable one. The cell has one defect for about 100 O, and a uniform background cancels any charge. Its O are matched to the perfect film's by the least movement, which also names any vacant site, and a distance from the defect is from the nearest of that site and its H. r²SCAN and LAK are meta-GGAs, and HSE06 is a screened hybrid. A hyperfine coupling, as ESR or ENDOR sees it, is between the cell's one unpaired electron and a nucleus, with the atoms at rest, scalar relativity and no spin–orbit coupling. It has an isotropic (Fermi contact) part and a dipolar one, and its principal values include both. The core's polarisation is included for O, and left out for the metals. The nuclear g-factors are 5.586 for ¹H, −0.758 for ¹⁷O, 1.231 for ¹¹⁵In, 1.344 for ⁶⁹Ga and 0.350 for ⁶⁷Zn, from PySCF's table. An atom's spin is that within its own sphere, so the atoms' spins add up to less than one, and H's small sphere holds only about 37% of a neutral H atom's. The spread is the share of the atoms over which the spin lies, by the participation ratio of their spins' sizes. The pattern's standard deviation is that in field of all the ESR lines together, resolved splittings included, from the couplings of all the cell's In, Ga and H, taken as those isotopes, over all directions, at a g of 2 and in a much greater field. It isn't one line's width, and where one nucleus gives most of it, ESR may see separate lines. In, Ga and Zn count as bonded to O within 2.65, 2.35 and 2.5 Å, and to H within 2.45, 2.2 and 2.25, and H to O within 1.3.", "film's_making": "The film is modelled by 8 cubic, periodic and stoichiometric cells of 168 atoms, with no surface and no hydrogen of their own. A learned potential cooled each from a melt, at 3 K/ps from 1,900 to 700 K, at no pressure. r²SCAN relaxed the cells to zero pressure, though a cube keeps a shear stress of about 1 GPa, and aged them: it put a vacancy (neutral, and +2) or a proton at each O, or a hydride beside each metal atom, relaxed, undid that and relaxed again, and kept any form that was over 0.04 eV lower with no O–O or metal–metal bond. A wider search can still find lower ones. A sputtered or ALD film isn't made so, and its structure may differ.", "known_errors": "Such a form is almost never the stable one, and many sites have none. Of about 2,100, 99% lay over the mean of the two neighbouring charges in HSE06, and a neutral H atom by 1.7 to 3.2 eV. In eight small radicals in r²SCAN, each element's largest principal values were on average within 3% of those of PySCF with all electrons. In another, whose spin lies in a p orbital of O, r²SCAN's isotropic part there was 50% too large, and HSE06's 4%. At a Zn with spin in its d shell, the core's term that is left out can exceed the isotropic coupling. In six defects' cells in r²SCAN, four k-points moved the largest isotropic coupling by at most 3%, though in three the gap closed, so a larger cell, which wasn't tried, might not hold the electron so. LAK's and HSE06's values are at r²SCAN's structure, and would differ at their own. No second code has repeated a film.", "lab_check": "Against the largest principal values at ten nuclei, of interstitial Zn in ZnSe, H in CaF₂, muonium in MgO and the radicals ZnH, GaO and InO, HSE06's median miss was 5%, with eight within 30%, which passes our bars of 15% and three quarters. r²SCAN's was 5%, and LAK's 6%. But the only Ga and In among them, in GaO and InO, were 46 and 68% too small in HSE06, 30 and 44% in r²SCAN, and 10 and 12% in LAK. We found no measured coupling of a vacancy, or in a film.", "series": "Hyperfine couplings: added H atoms in amorphous InGaZnO₄ (cooled at 3 K/ps)", "cell": {"name": "cell 8, site 156", "atoms_with_no_defect": "In24 Ga24 Zn24 O96", "side_Å": 12.8, "film's_density_g/cm³": 5.88}, "charge": "0", "hydrogen_is": "H on metal", "about_this_form": ["This form is a minimum in r²SCAN, but not in HSE06. Relaxing it in HSE06 in our DFT code led to another structure, with a move of 1.5 Å and a formation energy about 2.2 eV lower, whose highest electron lies in the conduction band. All values here, HSE06's included, are at r²SCAN's structure."], "electrons": "one fewer than O²⁻, OH⁻, H⁻ and H₂ need, as with a neutral H atom or a hole on O", "spin's_spread": {"r²SCAN": 0.043, "LAK": 0.044, "HSE06": 0.037}, "atom_with_the_most_spin_in_its_sphere": {"r²SCAN": "H 168", "LAK": "H 168", "HSE06": "H 168"}, "nuclei,_which_are_any_H_and_the_atoms_with_the_most_spin_or_contact_density": [{"nucleus": "¹H of atom 168", "neighbours_(and_how_many_O_each_metal_has)": "Zn at 1.68 Å (4 O), Ga at 2.11 Å (5 O); nearest O at 2.34 and 2.36 Å", "spin_in_s,_p_and_d": {"r²SCAN": "0.208 0.000 0.000", "LAK": "0.205 0.000 0.000", "HSE06": "0.236 0.000 0.000"}, "isotropic_coupling_MHz": {"HSE06": 901}, "principal_values_MHz": {"HSE06": [898, 900, 905]}}, {"nucleus": "¹⁷O of atom 156", "neighbours_(and_how_many_O_each_metal_has)": "Zn at 1.92 Å (4 O), In at 2.06 Å (6 O), In at 2.16 Å (6 O)", "from_the_defect_Å": 2.36, "in_the_perfect_film": "Zn at 1.97 Å (4 O), In at 2.10 Å (6 O), In at 2.27 Å (5 O), In at 2.45 Å (6 O)", "moved_from_there_Å": 0.38, "spin_in_s,_p_and_d": {"r²SCAN": "0.006 0.133 0.000", "LAK": "0.006 0.143 0.000", "HSE06": "0.006 0.133 0.000"}, "isotropic_coupling_MHz": {"HSE06": -43}, "principal_values_MHz": {"HSE06": [-17, -18, -93]}}, {"nucleus": "⁶⁷Zn of atom 69", "neighbours": "O at 1.92, 1.96, 1.99 and 2.20 Å; H at 1.68 Å; nearest metal Ga at 2.99 Å", "from_the_defect_Å": 1.68, "in_the_perfect_film": "O at 1.97, 1.98, 2.01 and 2.07 Å; nearest metal Ga at 2.94 Å", "moved_from_there_Å": 0.16, "spin_in_s,_p_and_d": {"r²SCAN": "-0.014 -0.004 0.108", "LAK": "-0.015 -0.008 0.116", "HSE06": "-0.013 -0.001 0.093"}, "isotropic_coupling_MHz": {"HSE06": -62.1}, "principal_values_MHz": {"HSE06": [-43.2, -60.1, -82.9]}}, {"nucleus": "¹⁷O of atom 103", "neighbours_(and_how_many_O_each_metal_has)": "Ga at 1.84 Å (4 O), Zn at 1.99 Å (4 O), Zn at 2.07 Å (5 O), Zn at 2.31 Å (5 O)", "from_the_defect_Å": 2.62, "in_the_perfect_film": "Ga at 1.83 Å (4 O), Zn at 2.01 Å (4 O), Zn at 2.05 Å (5 O), Zn at 2.30 Å (5 O)", "moved_from_there_Å": 0.1, "spin_in_s,_p_and_d": {"r²SCAN": "0.003 0.084 0.000", "LAK": "0.004 0.088 0.000", "HSE06": "0.003 0.079 0.000"}, "isotropic_coupling_MHz": {"HSE06": -23.3}, "principal_values_MHz": {"HSE06": [-7.5, -7.9, -54.5]}}, {"nucleus": "⁶⁹Ga of atom 43", "neighbours": "O at 1.84, 1.85, 1.85 and 1.88 Å; nearest metal Zn at 2.92 Å", "from_the_defect_Å": 2.62, "in_the_perfect_film": "O at 1.83, 1.83, 1.84 and 1.88 Å; nearest metal Zn at 2.91 Å", "moved_from_there_Å": 0.1, "spin_in_s,_p_and_d": {"r²SCAN": "-0.002 -0.003 -0.001", "LAK": "-0.002 -0.004 -0.001", "HSE06": "-0.002 -0.003 -0.001"}, "isotropic_coupling_MHz": {"HSE06": -30.2}, "principal_values_MHz": {"HSE06": [-29.3, -30.9]}}, {"nucleus": "¹¹⁵In of atom 18", "neighbours": "O at 2.06, 2.11, 2.21, 2.30, 2.33 and 2.34 Å; nearest metal Ga at 3.10 Å", "from_the_defect_Å": 2.89, "in_the_perfect_film": "O at 2.10, 2.10, 2.17, 2.27, 2.34 and 2.35 Å; nearest metal Ga at 3.12 Å", "moved_from_there_Å": 0.07, "spin_in_s,_p_and_d": {"r²SCAN": "-0.002 -0.002 -0.001", "LAK": "-0.002 -0.002 -0.001", "HSE06": "-0.002 -0.002 -0.001"}, "isotropic_coupling_MHz": {"HSE06": -50.8}, "principal_values_MHz": {"HSE06": [-49.8, -50.5, -52.0]}}, {"nucleus": "⁶⁹Ga of atom 36", "neighbours": "O at 1.90, 1.93, 1.94, 1.98 and 1.98 Å; H at 2.11 Å; nearest metal Ga at 2.98 Å", "from_the_defect_Å": 2.11, "in_the_perfect_film": "O at 1.89, 1.90, 1.92, 1.92 and 2.02 Å; nearest metal Ga at 3.00 Å", "moved_from_there_Å": 0.1, "spin_in_s,_p_and_d": {"r²SCAN": "-0.004 -0.001 0.009", "LAK": "-0.004 -0.001 0.009", "HSE06": "-0.004 0.000 0.009"}, "isotropic_coupling_MHz": {"HSE06": -80.1}, "principal_values_MHz": {"HSE06": [-68.7, -85.5, -86.1]}}], "ESR_pattern's_standard_deviation_mT": {"whole": {"r²SCAN": 16.0, "LAK": 16.1, "HSE06": 17.5}, "without_the_nucleus_that_adds_most": {"r²SCAN": 6.9, "LAK": 7.7, "HSE06": 6.9}}, "run_times": ["r²SCAN single point with spin, and hyperfine couplings, in VASP (169 atoms): 1,691 s on 16 vCPUs (Intel Xeon).", "LAK single point with spin, and hyperfine couplings, in VASP (169 atoms): 1,683 s on 16 vCPUs (Intel Xeon).", "HSE06 single point with spin, and hyperfine couplings, in VASP (169 atoms): 4,437 s on 32 vCPUs (AMD EPYC)."]}